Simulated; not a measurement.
{"formula": "BaRh2IrGa4", "space_group": "R-3m", "property": "electric field gradients and quadrupole couplings", "method": {"name": "r²SCAN", "program": "dft", "known_error": "These runs use's own PAW data, which differ from the ground state's."}, "notes": ["The gradients are for atoms at rest. Vzz is the tensor's principal value of largest size. A coupling is the size of eQVzz/h, for the isotope's tabulated quadrupole moment Q (Stone, IAEA, INDC(NDS)-0833, 2021). A site's number counts its element's sites in the structure's order.", "Spin–orbit coupling is left out, which can move the gradients at and beside Ir. In our tests it moved some heavy elements' by next to nothing, and Bi's in Bi₂Se₃ by over half."], "caution": "Some of these results are doubtful; see the notes after them.", "structure": {"cell": {"a": 4.222, "c": 29.252}, "sites": [["Ba", "3a", 0, 0, 0], ["Rh", "6c", 0, 0, 0.2257], ["Ir", "3b", 0, 0, 0.5], ["Ga", "6c", 0, 0, 0.1345], ["Ga", "6c", 0, 0, 0.4125]], "relaxed_in": "r²SCAN", "starting_structure": "a calculated one from the Alexandria database"}, "values": {"sites": {"Ba": {"Vzz_1e21_V_per_m2": -5.77, "asymmetry": 0.0, "isotope": "137Ba", "quadrupole_coupling_size_MHz": 32.9, "highest_NQR_line_MHz": 16.5}, "Rh": {"Vzz_1e21_V_per_m2": -1.27, "asymmetry": 0.0}, "Ir": {"Vzz_1e21_V_per_m2": -4.17, "asymmetry": 0.0, "Vzz_axis": "along c (towards a neighbouring Ga)", "isotope": "191Ir", "quadrupole_coupling_size_MHz": 82.3, "highest_NQR_line_MHz": 41.1}, "Ga1": {"Vzz_1e21_V_per_m2": 5.85, "asymmetry": 0.0, "isotope": "69Ga", "quadrupole_coupling_size_MHz": 24.2, "highest_NQR_line_MHz": 12.1}, "Ga2": {"Vzz_1e21_V_per_m2": -0.76, "asymmetry": 0.0, "isotope": "69Ga", "quadrupole_coupling_size_MHz": 3.12, "highest_NQR_line_MHz": 1.56}}}, "ground_state": {"method": "r²SCAN", "program": "dft", "energy_above_hull_meV_per_atom": 94, "magnetic_order": "none"}, "notes_on_the_results": {"notes": ["At Ir, a coarser mesh of k-points changes the gradient by 7%.", "By Löwdin's projections in the DFT code, Ir's d orbitals hold 8.14 electrons, and dxy + dx²−y² − (dxz + dyz)/2 − dz² is +0.02, with z along the axis of Vzz. These counts move charge from anions to cations, so they compare only between sites with like neighbours, and to about 0.03 electron. A positive imbalance makes Vzz more positive, but uneven p orbitals, which aren't counted, often outweigh it.", "The gradient at Ir is less sure than the known error says.", "At Ba, Rh, Ga1 and Ga2, a coarser mesh of k-points may change the gradient by up to a quarter, or by 0.04 × 10²¹ V/m² where it is small."]}, "run_times": {"this_property": ["r²SCAN single point with electric field gradients (8 atoms, 3,267 k-points): 90 s on 4 vCPUs (Intel Xeon).", "r²SCAN single point with electric field gradients on a coarser k-mesh as a check (8 atoms, 1,350 k-points): 22 s on 4 vCPUs (Intel Xeon).", "r²SCAN single point (8 atoms, 722 k-points): 34 s on 4 vCPUs (Intel Xeon).", "Together these used 9.7 vCPU-minutes."]}}